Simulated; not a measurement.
{"formula": "Cr2MnRu", "space_group": "P4mm", "property": "plasma frequency and Fermi velocity", "method": {"name": "r²SCAN", "program": "The DFT code and BoltzTraP2 26.3.1", "known_error": "In our tests on 28 metals, its plasma frequencies missed the measured ones by 13% in the median and were mostly too high, most of all in the magnets Fe and FeSn, at 1.7 and 2.6 times the measured."}, "notes": ["BoltzTraP2 interpolated the bands from 2176 irreducible k-points. The sums over the Fermi surface are at 300 K, without spin–orbit coupling. The plasma frequency is Drude's, unscreened. All electrons are taken to have one mean free path λ, which isn't calculated. Correlations that make electrons heavier are left out.", "These are the figures of the magnetic order that is given, and can change much with that order.", "The remaining notes are on the crystal's structure and ground state.", "r²SCAN puts the magnetic metals Cr, Fe and Co too low in energy beside many of their compounds, so one that has been made can seem unstable, most of all where that element is among its competing phases.", "r²SCAN can give a metal moments that are too large, or that the real one lacks, and can choose the wrong order.", "r²SCAN's large moments on Cr made several metals' volumes over 5% too large in our tests."], "values": {"plasma_frequency_eV": 2.21, "rms_fermi_velocity_1e5_m_per_s": 2.9, "resistivity_times_mean_free_path_1e-16_ohm_m2": 35.0, "lowest_plasma_frequency_eV": 1.86, "highest_plasma_frequency_eV": 2.36, "resistivity_times_mean_free_path_along_best_axis_1e-16_ohm_m2": 28.8, "resistivity_times_mean_free_path_along_worst_axis_1e-16_ohm_m2": 61.9, "spin_polarisation_of_current_percent": 1}, "structure": {"cell": {"a": 2.992, "c": 6.006}, "sites": [["Cr", "1a", 0, 0, 0], ["Cr", "1b", 0.5, 0.5, 0.249], ["Mn", "1a", 0, 0, 0.497], ["Ru", "1b", 0.5, 0.5, 0.7573]], "relaxed_in": "r²SCAN", "starting_structure": "a calculated one from the Alexandria database"}, "ground_state": {"method": "r²SCAN", "program": "dft", "energy_above_hull_meV_per_atom": 83, "magnetic_order": "ferrimagnetic"}, "notes_on_the_results": {"notes": ["The plasma frequency is 2.36 eV in the ab plane and 1.86 along c, with a root mean square of 2.21.", "The resistivity times λ is 28.8 × 10⁻¹⁶ Ω m² in the ab plane and 61.9 along c, with a harmonic mean of 35.0.", "The mean plasma frequency is 1.57 eV for the majority spin and 1.56 eV for the minority spin, which add in squares. In these sums the two spins have 0.25 and 0.05 states per eV and atom, with root-mean-square velocities of 2.24 and 5.15 × 10⁵ m/s. With one relaxation time, the current's spin polarisation is 1%, in favour of the majority spin."]}, "run_times": {"this_property": ["r²SCAN single point with band energies, 9 runs (4 atoms, 3,872 k-points, spin-polarised): from 10 s (bands at 135 k-points) to 30 s (bands at 320 k-points) on 16 vCPUs, summing to 2.4 min.", "BoltzTraP2, band interpolation and Boltzmann transport, 4 runs (4 atoms, 9 bands): from 12 s (135 irreducible k-points) to 67 s (2,176 irreducible k-points) on 4 vCPUs (AMD EPYC), summing to 1.9 min.", "Together these used 46 vCPU-minutes."]}}